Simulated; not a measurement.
{"formula": "PbTeO3", "space_group": "P4_1", "property": "point defect", "of": {"defect": "Te on Pb's site"}, "method": {"name": "HSE06 supercell at one k-point, with the atoms held where r²SCAN left them after a search in PBEsol, and corrected for its size", "program": "VASP 6.6.1, with our DFT code for the band gap and the permittivities, and pydefect 0.10.1 for the correction"}, "notes": ["Charges from +2 to −2 were calculated, in a supercell of 80 atoms whose images lie 10.7 Å apart. There, at one mean-value k-point, away from Γ, VASP relaxed 19 defect structures with PBEsol, and then, with r²SCAN, the best at each charge that the defect held. A relaxation stops, often at its first step in the second functional, once it is predicted to gain under 4 meV more in the first or 8 meV in the second, and that gain is counted. One that runs out of steps may have up to 50 meV left. The size correction (after Kumagai and Oba) uses a static permittivity of 22 to 28 by axis.", "Only the nearest neighbours are listed, so longer bonds may be left out.", "In such a compound of Pb, HSE06's gap may be too wide as well as too narrow, and the levels' depths err with it.", "The remaining notes are on the crystal's structure and ground state.", "The gap in r²SCAN is typically 20 to 30% too narrow, by our tests.", "With spin–orbit coupling a gap in r²SCAN is usually too narrow, so it needn't be nearer the real one than the gap without."], "caution": "Some of these results are doubtful; see the notes after them.", "structure": {"cell": {"a": 5.363, "c": 11.998}, "sites": [["Pb", "4a", 0.2442, 0.2441, 0], ["Te", "4a", 0.2497, 0.2562, 0.4913], ["O", "4a", 0.018, 0.6143, 0.3387], ["O", "4a", 0.0634, 0.8801, 0.9521], ["O", "4a", 0.1215, 0.4773, 0.5976]], "relaxed_in": "r²SCAN", "starting_structure": "a calculated one from the Materials Project"}, "values": {"host_band_gap_eV": 3.82, "stable_charges": null, "transition_levels": [{"charges": "+2/0", "above_valence_band_eV": 2.63, "below_conduction_band_eV": 1.19}, {"charges": "0/-2", "above_valence_band_eV": 2.71, "below_conduction_band_eV": 1.11}]}, "ground_state": {"method": "r²SCAN", "program": "our DFT code", "energy_above_hull_meV_per_atom": 0, "magnetic_order": "none"}, "notes_on_the_results": {"notes": ["VASP then ran HSE06 on five of the defect's structures and on the perfect cell, with the atoms held. Those are the states that were stable in r²SCAN or might become so, and the hybrid hasn't tested any other charge. The valence-band top is the perfect cell's highest level, moved by r²SCAN's step from its k-point to the true top, and the gap of 3.8 eV is HSE06's by our DFT code. These values leave out spin–orbit coupling, which narrows the ground state's gap by 0.19 eV.", "The study in r²SCAN has these doubts. A separate search, for the crystal's doping limits, found this defect lower, with a formation energy at the valence-band top of −3.92 eV at a charge of +4. So which charges are stable isn't settled, nor is any level or energy that this undercuts. The hybrid ran only on its structures, so a level beside a charge of +4 isn't settled here either.", "As the Fermi level rises through the gap, the defect's charge seems to go from +2 to 0, then −2. (+2/0) lies 2.63 eV above the valence-band top and 1.19 eV below the conduction-band bottom. It takes more than one electron at once, but there the charge +1 lies 0.01 eV higher, so near that a negative U isn't shown. (0/−2) lies 2.71 eV above the valence-band top and 1.11 eV below the conduction-band bottom. It takes more than one electron at once (negative U), and there the charge −1 lies 0.28 eV higher.", "Counting from the valence-band top, the study from r²SCAN's energies, in the same gap, has (+2/0) at 2.51 eV; (0/−2) at 2.69 eV.", "At a charge of +2, it has 5 O at 1.88 to 2.89 Å, where Pb had 6 O at 2.25 to 2.73 Å (of which 1 O is now 3.31 Å away), and lies 0.5 Å off the site. At a charge of 0, it has 4 O at 2.00 to 2.60 Å, where Pb had 6 O at 2.25 to 2.73 Å (of which 2 O are now 2.85 to 3.21 Å away), and lies 0.8 Å off the site. At a charge of −2, it has 2 O at 2.14 to 2.71 Å, where Pb had 6 O at 2.25 to 2.73 Å (of which 4 O are now 3.04 to 3.42 Å away), and lies 0.7 Å off the site.", "At a charge of 0, HSE06 leaves a force of 0.8 eV/Å, net of any in the perfect cell, on an atom, so that state might gain up to some tenths of an eV by relaxing."], "on_the_method": {"known_error": "This sort of defect wasn't checked systematically, but donors' levels deeper than 0.1 eV were 0.3 eV from measured ones on average, and anion vacancies' 0.5 eV."}}, "run_times": {"this_property": ["Our DFT code, r²SCAN single point (20 atoms, 36 k-points): 16 s on 4 vCPUs (Intel Xeon 6975P-C).", "Our DFT code, HSE06 single point with band energies (20 atoms, 16 k-points, bands at 3 k-points): 86 s on 16 vCPUs (Intel Xeon).", "Our DFT code, r²SCAN single point with band energies (20 atoms, 64 k-points, bands at 4 k-points): 12 s on 4 vCPUs (AMD EPYC 9R45).", "Our DFT code, r²SCAN DFPT Γ-point phonons, permittivity and Born charges with their ground state (20 atoms, 36 k-points, further k-points of its own for the field's response): 4.5 min on 4 vCPUs (Intel Xeon Platinum 8375C).", "pydefect, finite-size charge corrections, 22 runs: 2 to 4 s each on 4 vCPUs (AMD EPYC), summing to 52 s.", "Its runs, timed or not, include those on the perfect crystal, and the semilocal search for the defect's structures."]}}